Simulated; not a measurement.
{"property": "capture of carriers at a defect's level", "host": "SiGe, ordered as zinc blende (the real alloy is random)", "formula": "SiGe", "space_group": "F-43m", "defect": "an interstitial C", "symbol": "C_i", "level": "(0/-1)", "series": ["Capture at the levels of C_i in SiGe, ordered as zinc blende (the real alloy is random)", "Capture at the (0/-1) level of C_i in SiGe, ordered as zinc blende (the real alloy is random), alone and with a neighbouring defect", "Capture at the (0/-1) level of interstitials in SiGe, ordered as zinc blende (the real alloy is random)", "Capture at the (0/-1) level of interstitial C, in several hosts"], "method": "Every value is calculated by DFT, and not measured, in our plane-wave PAW DFT code. Each is under its method's name: the screened hybrid HSE06; DD-r²SCAN, which is r²SCAN with a share of 1/ε∞ = 0.081 of unscreened exact exchange; the middle-range hybrid HISS; or plain r²SCAN, whose gap is too narrow. The cell has 216 sites, on r²SCAN's lattice, with a shifted 2×2×2 k-mesh and smooth cutoffs centred on 390 eV (HSE06, DD-r²SCAN, HISS and r²SCAN). The defect's runs and the band edges take large frozen cores for Ge. Each charge's start came from a search of many sites, shapes and spins in r²SCAN and HSE06. HSE06 relaxed those starts. To find two states that a downhill path joins, one charge's structure is then given the other charge and relaxed. Each method relaxed both states at those spins, and followed each along the line through the minima, with closed shells kept unpolarised. Lower electronic states were searched for at both minima's structures, and not at the other points. The points take a looser SCF tolerance than the default, which moved a test's energy by under 0.2 meV. Where the carrier leaves its orbital on the defect, the difference of the two curves is extended as a straight line. Levels have Kumagai and Oba's correction (Phys. Rev. B 89, 195205), and count from that method's own band edges. Cross-sections follow Alkauskas, Yan and Van de Walle (Phys. Rev. B 90, 075202), on each method's anharmonic curves. All take HSE06's electron–phonon coupling with the bands within 26 meV of the edge, uncorrected for the cell's charge, and a point charge's Sommerfeld factor at HSE06's harmonic mean mass. That analysis is by our own code. There is no spin–orbit coupling, dispersion term, vibrational entropy or narrowing of the gap by vibrations.", "lab_check": {"result": "This kind missed most of the marks that were set before it was compared with measurements. Only its levels passed. The figures are HSE06's, mostly for Si, Ge and GaN, and no gate oxide or silicon nitride was checked.", "levels": "Passed in HSE06 and DD-r²SCAN, and missed in the other two. 55 of 57 were found, and missed by 0.13 eV on average (10% of the gap), and by up to 0.67. DD-r²SCAN's missed by 0.13, HISS's by 0.18 and r²SCAN's by 0.28. Differences within a host missed by 0.14 eV, which is 90% of their mean size, though those over 0.2 eV had the right sign in 93% of pairs. The only three in oxides (Ga₂O₃ and ZnO) were all about 0.4 eV too shallow (34 to 71% of their depth). HSE06's gaps of GaN and AlN are 8% too narrow, and the other hybrids' 5 to 16% too wide. Oxides' gaps may be further off.", "relaxation_energies": "Missed. 20 were too large by 0.17 eV on average (53% of the measured mean), as an offset and not a factor, and the other hybrids' were larger still. In GaN about 0.07 eV of that comes from how the measured ones are defined. Changes within a host were good to 28%, and those over 0.1 eV had the right sign in 96% of pairs. Ten phonon energies were 37% too low, largely as they leave out the ions beyond the cell.", "light": "Missed. All 16 energies were too low, by 0.45 eV on average (17%; DD-r²SCAN's missed by 12% and HISS's by 11%) and by up to 1.3 in ZnO, though changes over 0.2 eV within a host all had the right sign. Ten widths in GaN were within 11% on average, but their order was unreliable.", "cross_sections": "Missed badly. 30 of 44 got a value. The 16 that release under three times their relaxation energy were off by a median factor of 10, and by up to 10⁵. The other 14 were off by a median factor of about 6,000, and by up to 10¹⁰ or more, nearly all too low, as were all 7 at attractive centres.", "barriers": "Missed. The cross-sections' own had a value for only 11, which missed by 0.02 eV on average, or as much as their size. Of the 16 classical barriers on the curves, 8 were under 0.1 eV, and the rest were 0.12 to 2.3 eV. So a high barrier or a small cross-section here doesn't show that the real capture is slow."}, "known_error": "A random sample, of 69 levels of 25 defects, was repeated in HSE06 in a cell about twice as large, at one k-point. In gaps over 2 eV the levels moved by 0.3% of the gap on average, the relaxation energies by 1.5% of their mean and the barriers by 5% of theirs. In narrower gaps those were 1.3%, 7% and 27%, the last mostly in a few cases. Cross-sections typically moved under twofold, but at worst by over 10⁵ (in Ge). By the later, fuller set of those repeats, about one in nine distances between the minima, and one in seven Huang–Rhys factors, moved by 10% or more. Searching 26 crossings in all coordinates changed their barriers by about 20% of their mean, and lowered 5 by over 0.1 eV. In a small cell, VASP's HSE06 repeated 172 sums of the two relaxation energies to 0.3% of their mean in the wider gaps, and to 0.5% in the narrower. In one more it ended in another electronic state, and was 55% higher. A barrier that rests on an extended curve is rough. Searching 47 defects again, with three times the random moves, found a state that was over 0.1 eV lower at 5 of their 154 stable charges (3%), all in oxides.", "definitions": "Q is the mass-weighted distance along the straight line from the higher charge's minimum (x = 0) to the lower's (x = 1). A charge's relaxation energy is its energy at the other's structure above its own minimum. Its phonon energy is from the cell's curvature along Q about that minimum, and its Huang–Rhys factor counts the phonons in its relaxation. A barrier on the curves is the least classical energy at which the two states meet, with the carrier at its band's edge. Tunnelling or a crossing off the line can make a real activation energy far lower, and a repulsive centre's field adds to it. Marcus's is (released − λ)²/4λ, for the mean relaxation energy λ, where the two are within twofold. A capture is inverted if it releases more than the final charge's relaxation energy. Light's energies are vertical ones, between the level and that band's edge. They're given where they lie in the gap and both charges keep the carrier on the defect, and don't show that it glows. A width is at half height, for a Gaussian. It takes one vibration along the line for all those in the cell, and so is narrower than they would give wherever soft and stiff ones both take part. A cross-section is for direct capture by many phonons alone, into one final structure, and is the coefficient over √(3kT/m), with the density-of-states mass. It leaves out capture through excited or hydrogen-like states, other vibrations, Auger capture and light, so a real one can be far larger. The carrier is taken to be in its band, though many oxides trap holes by themselves. A host's atom between the sites, with an empty site beside it, has sometimes just swung aside by about 1 Å, with its bonds whole. A small v is a vacancy.", "notes_with_values_in_HSE06_unless_they_name_another_method": ["Some of these results are doubtful; see the notes after them."], "band_gap_eV": {"HSE06": 1.09, "DD-r²SCAN": 1.1, "HISS": 1.35, "r²SCAN": 0.77}, "level_above_valence_band_eV": {"HSE06": 0.86, "DD-r²SCAN": 0.78, "HISS": 1.06, "r²SCAN": 0.6}, "distance_between_the_minima_u½Å": {"HSE06": 2.42, "DD-r²SCAN": 2.33, "HISS": 2.1, "r²SCAN": 2.32}, "longest_move_of_an_atom_Å": {"HSE06": 0.26, "DD-r²SCAN": 0.25, "HISS": 0.22, "r²SCAN": 0.25}, "states": [{"charge": 0, "net_spin_μB": 0, "structure_in_HSE06": "One C lies between the sites, with 2 Si at 1.79 Å and 1 Ge at 1.83 Å.", "relaxation_energy_eV": {"HSE06": 0.16, "DD-r²SCAN": 0.15, "HISS": 0.15, "r²SCAN": 0.14}, "phonon_energy_meV": {"HSE06": 15, "DD-r²SCAN": 16, "HISS": 17, "r²SCAN": 15}, "Huang_Rhys_factor": {"HSE06": 10.0, "DD-r²SCAN": 9.8, "HISS": 8.9, "r²SCAN": 9.3}}, {"charge": -1, "net_spin_μB": 1, "structure_in_HSE06": "One C lies between the sites, with 2 Si at 1.78 Å and 1 Ge at 1.87 Å.", "relaxation_energy_eV": {"HSE06": 0.06, "DD-r²SCAN": 0.06, "HISS": 0.07, "r²SCAN": 0.05}, "phonon_energy_meV": {"HSE06": 12, "DD-r²SCAN": 12, "HISS": 13, "r²SCAN": 12}, "Huang_Rhys_factor": {"HSE06": 5.2, "DD-r²SCAN": 5.0, "HISS": 4.9, "r²SCAN": 4.6}}], "electron_capture": {"reaction": "C_i(0) + e⁻ → C_i(-1)", "centre": "neutral", "energy_released_eV": {"HSE06": 0.23, "DD-r²SCAN": 0.31, "HISS": 0.29, "r²SCAN": 0.17}, "barrier_on_the_curves_eV": {"HSE06": "not found, as the level stops moving", "DD-r²SCAN": "not found, as the level stops moving", "HISS": "not found, as the level stops moving", "r²SCAN": "not found, as the level stops moving"}, "emitted_light_eV": {"HSE06": 0.17, "DD-r²SCAN": 0.25, "HISS": 0.23, "r²SCAN": 0.12}, "its_width_at_0_K_eV": {"HSE06": 0.03, "DD-r²SCAN": 0.03, "HISS": 0.04, "r²SCAN": 0.03}, "absorbed_light_that_frees_the_carrier_eV": {"HSE06": 0.39, "DD-r²SCAN": 0.47, "HISS": 0.45, "r²SCAN": 0.31}, "no_cross_section": "The curves give none."}, "hole_capture": {"reaction": "C_i(-1) + h⁺ → C_i(0)", "centre": "attractive", "energy_released_eV": {"HSE06": 0.86, "DD-r²SCAN": 0.78, "HISS": 1.06, "r²SCAN": 0.6}, "barrier_rests_on_an_extended_curve_in": "HSE06, DD-r²SCAN, HISS and r²SCAN", "barrier_on_the_curves_eV": {"HSE06": 0.91, "DD-r²SCAN": 0.64, "HISS": "1.2 to 2.0, by where the extension begins", "r²SCAN": 0.37}, "emitted_light_eV": {"HSE06": 0.7, "DD-r²SCAN": 0.63, "HISS": 0.91, "r²SCAN": 0.46}, "its_width_at_0_K_eV": {"HSE06": 0.13, "DD-r²SCAN": 0.12, "HISS": 0.13, "r²SCAN": 0.12}, "absorbed_light_that_frees_the_carrier_eV": {"HSE06": 0.92, "DD-r²SCAN": 0.85, "HISS": 1.12, "r²SCAN": 0.66}, "doubts_on_the_cross_section": "In HSE06 the capture releases over three times its relaxation energy, where one vibration gives far too little, and other routes usually take over. An attractive centre often captures much faster through its hydrogen-like states.", "direct_multiphonon_cross_section_at_300_K_cm²": {"HSE06": "under 1e-24", "DD-r²SCAN": 8.8e-23, "r²SCAN": 1.7e-19}, "in_HSE06": {"coupling_eV_per_u½Å": 0.0049, "coupling_taken_at": "C_i(0)", "Sommerfeld_factor_at_300_K": 5.4}}, "agreement_between_methods": {"the_level_lies": {"in the gap's upper half": "HSE06, DD-r²SCAN, HISS and r²SCAN"}, "the_electron's_capture_is": {"inverted": "HSE06, DD-r²SCAN, HISS and r²SCAN"}, "the_hole's_capture_is": {"inverted": "HSE06, DD-r²SCAN, HISS and r²SCAN"}, "range_of_λ_among_the_hybrids_as_percent_of_its_mean": 2}, "atoms_in_HSE06": {"orbital_that_takes_the_carrier": "By Löwdin's projections at x = 0.5 and one k-point, which can make like atoms differ, it has 48% on Ge1 (mostly p), and 10% on the half of the atoms that is furthest from the defect.", "bonds_and_near_distances_that_change_most_Å_from_0_to_-1": ["Ge1–C1 1.834 → 1.869", "Ge2–Si1 2.521 → 2.496", "Ge3–Si5 2.463 → 2.483", "Ge4–Si4 2.384 → 2.367", "Si3–Ge1 2.333 → 2.316", "Ge1–Si4 2.333 → 2.316"], "columns": "atom | place at x = 0, in Å from the defect's middle | move to x = 1, in Å | moments at x = 0 and 1, in μB", "nearest_atoms": ["C1 | 0.00 0.00 0.00 | 0.01 0.00 0.00 | 0.00 0.03", "Si1 | 0.53 -1.21 -1.21 | -0.03 0.00 0.00 | 0.00 0.02", "Si2 | 0.53 1.21 1.21 | 0.02 -0.01 -0.01 | 0.00 0.03", "Ge1 | -1.83 0.00 0.00 | -0.01 0.18 0.18 | 0.00 0.37", "Si3 | -2.76 -1.51 1.51 | 0.01 0.02 -0.02 | 0.00 0.04", "Si4 | -2.76 1.51 -1.51 | 0.01 -0.02 0.02 | 0.00 0.04", "Ge2 | -1.06 -2.60 -2.60 | 0.01 0.01 0.01 | 0.00 0.01", "Ge3 | -1.06 2.60 2.60 | 0.01 -0.03 -0.03 | 0.00 0.04", "Ge4 | -4.00 -0.02 -2.85 | 0.01 0.01 0.00 | 0.00 0.03", "Ge5 | -4.00 2.85 0.02 | 0.00 0.00 -0.04 | 0.00 0.02", "Si5 | 0.27 4.07 4.07 | -0.01 -0.01 -0.01 | 0.00 0.04"]}, "curves_in_HSE06": {"columns": "x | Q in u½Å | the cell's energy in eV above its own minimum, of C_i(0) | of C_i(-1). Brackets mark a point that the curve leaves out, as one charge's electrons are changing their state there or before it, and a dash one that wasn't obtained.", "points": ["-4.17 | -10.12 | 2.497 | –", "-3.01 | -7.31 | 1.375 | –", "-1.93 | -4.69 | 0.590 | (0.441)", "-0.93 | -2.26 | 0.140 | 0.165", "0.00 | 0.00 | 0.000 | 0.062", "0.25 | 0.61 | 0.010 | 0.040", "0.50 | 1.21 | 0.040 | 0.020", "0.75 | 1.82 | 0.089 | 0.006", "1.00 | 2.42 | 0.157 | 0.000", "2.16 | 5.23 | 0.690 | 0.177", "3.07 | 7.45 | (1.276) | 0.627", "4.01 | 9.72 | – | (1.196)", "5.17 | 12.53 | – | (2.820)"]}, "host_crystal": {"primitive_cell_Å": ["2.7734 -2.7734 0.0000", "-2.7734 0.0000 -2.7734", "2.7734 2.7734 0.0000"], "supercell_matrix": [[3, 6, 3], [3, 0, 3], [3, 0, -3]], "nearest_image_Å": 16.6, "means_over_directions_in_HSE06": {"optical_permittivity": 12.37, "static_permittivity": 12.4}, "masses_of_one_band_and_valley_in_HSE06": {"electron": {"density_of_states": 0.33, "harmonic_mean": 0.26}, "hole": {"density_of_states": 0.46, "harmonic_mean": 0.16}}}, "notes_on_the_results": {"notes_with_values_in_HSE06_unless_they_name_another_method": ["In HSE06, DD-r²SCAN, HISS and r²SCAN the level stops moving along the line before it reaches the conduction band. An excited state, which an extended curve may follow, or other motions could still take it there, so this doesn't show that electrons are captured slowly.", "In HISS the range of the hole's barrier includes an extension from a point at which two orbitals seem to mix, which tends to be too high."]}, "run_times": ["HSE06 relaxation and search for lower electronic states in our DFT code, 3 runs (217 atoms): 35 to 47 s each on one H200.", "HSE06 in our DFT code: both charges' relaxations, the points of both curves, and the searches for lower electronic states (217 atoms): 409 s on one H200.", "HSE06 relaxation of the perfect supercell, and band edges in the primitive cell, in our DFT code (216 atoms): 18 s on one H200.", "HSE06 electron–phonon couplings with the band edges in our DFT code (217 atoms): 366 s on one H200.", "DD-r²SCAN in our DFT code: both charges' relaxations, the points of both curves, and the searches for lower electronic states (217 atoms): 552 s on one H200.", "DD-r²SCAN relaxation of the perfect supercell, and band edges in the primitive cell, in our DFT code (216 atoms): 28 s on one H200.", "HISS in our DFT code: both charges' relaxations, the points of both curves, and the searches for lower electronic states (217 atoms): 479 s on one H200.", "HISS relaxation of the perfect supercell, and band edges in the primitive cell, in our DFT code (216 atoms): 36 s on one H200.", "r²SCAN in our DFT code: both charges' relaxations, the points of both curves, and the searches for lower electronic states (217 atoms): 2,944 s on 32 vCPUs (AMD EPYC).", "r²SCAN relaxation of the perfect supercell, and band edges in the primitive cell, in our DFT code (216 atoms): 45 s on 32 vCPUs (AMD EPYC)."]}